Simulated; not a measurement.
{"formula": "Ba2AgTeO6", "space_group": "I4/m", "property": "electric field gradients and quadrupole couplings", "method": {"name": "r²SCAN", "program": "dft", "known_error": "In our tests on 74 crystals, none a known magnet or with a U, 83 quadrupole couplings lay typically 10% from the measured ones, but small ones can be far off, and in four salts with nearly degenerate d orbitals Fe's Mössbauer splittings were mostly 1.6 to 3 times too large."}, "notes": ["The gradients are for atoms at rest. Vzz is the tensor's principal value of largest size. A coupling is the size of eQVzz/h, for the isotope's tabulated quadrupole moment Q (Stone, IAEA, INDC(NDS)-0833, 2021). A site's number counts its element's sites in the structure's order.", "Spin–orbit coupling is left out, which can move the gradients at and beside Te. In our tests it moved some heavy elements' by next to nothing, and Bi's in Bi₂Se₃ by over half.", "The gradients are those of the magnetic state, whose order, uneven filling of the orbitals or slight distortion can give a site a gradient or an asymmetry that the structure's symmetry forbids. Where it makes a site's atoms differ, the largest is given. An NQR line leaves out the hyperfine field of that order, which would split it.", "The remaining notes are on the crystal's structure and ground state.", "r²SCAN can choose the wrong magnetic order, or give one to a crystal that really has none."], "caution": "The crystal's structure or ground state is in some doubt; see the notes after the results.", "values": {"sites": {"Ag": {"Vzz_1e21_V_per_m2": -8.16, "asymmetry": 0.02}, "Ba": {"Vzz_1e21_V_per_m2": -5.89, "asymmetry": 0.02, "isotope": "137Ba", "quadrupole_coupling_size_MHz": 33.6, "highest_NQR_line_MHz": 16.8}, "Te": {"Vzz_1e21_V_per_m2": -9.88, "asymmetry": 0.11}, "O1": {"Vzz_1e21_V_per_m2": 12.4, "asymmetry": 0.01, "Vzz_axis": "along c (towards a neighbouring Te)", "isotope": "17O", "quadrupole_coupling_size_MHz": 7.67, "highest_NQR_line_MHz": 2.3}, "O2": {"Vzz_1e21_V_per_m2": 14.1, "asymmetry": 0.1, "Vzz_axis": "at right angles to c", "isotope": "17O", "quadrupole_coupling_size_MHz": 8.73, "highest_NQR_line_MHz": 2.61}}}, "structure": {"cell": {"a": 5.741, "c": 8.952}, "sites": [["Ag", "2a", 0, 0, 0], ["Ba", "4d", 0, 0.5, 0.25], ["Te", "2b", 0, 0, 0.5], ["O", "4e", 0, 0, 0.2858], ["O", "8h", 0.2197, 0.3081, 0]], "relaxed_in": "r²SCAN", "starting_structure": "a calculated one, made by putting other elements into a structure from the Materials Project or the Crystallography Open Database and relaxing it with the learned potential PET-OMat"}, "ground_state": {"method": "r²SCAN", "program": "dft", "energy_above_hull_meV_per_atom": 0, "magnetic_order": "antiferromagnetic"}, "notes_on_the_results": {"notes": ["By Löwdin's projections, O1's p orbital along the axis of Vzz holds 1.48 electrons, and the two across it 1.78 each on average; O2's p orbital along the axis of Vzz holds 1.46 electrons, and the two across it 1.79 each on average. These counts move charge from anions to cations, so they compare only between sites with like neighbours, and to about 0.03 electron. In our tests such counts followed large changes of a gradient, but not always those of about 10%.", "The remaining notes are on the crystal's structure and ground state.", "Without a U, the gap in r²SCAN of a compound with moments on an open d shell can be several times too narrow."]}, "run_times": {"this_property": ["r²SCAN single point with electric field gradients (20 atoms, 256 k-points, spin-polarised): 86 s on 16 vCPUs (AMD EPYC).", "r²SCAN single point (20 atoms, 256 k-points, spin-polarised): 1.7 min on 16 vCPUs (AMD EPYC).", "Together these used 50 vCPU-minutes."]}}